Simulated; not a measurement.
{"series": "Ions by the loss of Cp from InCpMeₙ, in the gas", "what_changes": "the number of Me ligands, n", "about": "These values are gathered from the members' own records, and the series may have further members that aren't given here. A pair of members is compared in the methods that have both. The methods disagree on it if two put it in opposite orders, each by more than any stated margin, and it's otherwise too close to tell if one is within that margin. Signs are counted likewise. A percentage is null where the mean size is within the margin. Agreement between methods doesn't show that they're right.", "quantities": [{"quantity": "the threshold at 0 K of dissociative attachment, with the electron on what is lost, in eV", "methods_and_checks": ["A threshold is the least energy that an electron has to bring for the parts at rest, with no barrier or resonance calculated, and a negative one means that the step gives out energy. Single points in PySCF, in a triple-zeta basis with diffuse functions (quadruple zeta for CCSD(T)), on ωB97X-D3(BJ) structures, with a shared spin–orbit shift and, unless the value is vertical, zero-point energy. A member may never have been made. Each ion has the lowest form that any start reached. Other isomers weren't searched for, and may lie lower. Thresholds of attachment aren't checked against measurements."], "members": [{"member": "e⁻ + InCp → In + Cp⁻", "ωB97M-V": 1.38, "PBE0-D3(BJ)": 1.39, "r²SCAN-D4": 1.43, "B2GP-PLYP-D3(BJ)": 1.5, "CCSD(T)": 1.43}, {"member": "e⁻ + InCpMe → InMe + Cp⁻", "ωB97M-V": -0.63, "PBE0-D3(BJ)": -0.53, "r²SCAN-D4": -0.41, "B2GP-PLYP-D3(BJ)": -0.59, "CCSD(T)": -0.62}, {"member": "e⁻ + InCpMe2 → InMe2 + Cp⁻", "ωB97M-V": 0.8, "PBE0-D3(BJ)": 0.79, "r²SCAN-D4": 0.75, "B2GP-PLYP-D3(BJ)": 0.86, "CCSD(T)": 0.85}], "agreement": {"margin": 0.05, "all methods": {"on_each_member's_sign": {"agree": 3, "disagree": 0}, "on_each_pair's_order": {"agree": 3, "disagree": 0}}, "PBE0-D3(BJ) against ωB97M-V": {"on_each_member's_sign": {"agree": 3, "disagree": 0}, "on_each_pair's_order": {"agree": 3, "disagree": 0}, "mean_difference": 0.0333, "mean_absolute_difference_as_percent_of_the_mean_size": 4.3, "mean_absolute_difference_in_changes_between_members_as_percent_of_their_mean_size": 5.5}, "r²SCAN-D4 against ωB97M-V": {"on_each_member's_sign": {"agree": 3, "disagree": 0}, "on_each_pair's_order": {"agree": 3, "disagree": 0}, "mean_difference": 0.0733, "mean_absolute_difference_as_percent_of_the_mean_size": 11.4, "mean_absolute_difference_in_changes_between_members_as_percent_of_their_mean_size": 13.4}, "B2GP-PLYP-D3(BJ) against ωB97M-V": {"on_each_member's_sign": {"agree": 3, "disagree": 0}, "on_each_pair's_order": {"agree": 3, "disagree": 0}, "mean_difference": 0.0733, "mean_absolute_difference_as_percent_of_the_mean_size": 7.8, "mean_absolute_difference_in_changes_between_members_as_percent_of_their_mean_size": 4.0}, "CCSD(T) against ωB97M-V": {"on_each_member's_sign": {"agree": 3, "disagree": 0}, "on_each_pair's_order": {"agree": 3, "disagree": 0}, "mean_difference": 0.0367, "mean_absolute_difference_as_percent_of_the_mean_size": 3.9, "mean_absolute_difference_in_changes_between_members_as_percent_of_their_mean_size": 2.0}}}, {"quantity": "the threshold at 0 K of dissociative ionisation, in eV", "methods_and_checks": ["A threshold is the least energy that an electron has to bring for the parts at rest, with no barrier or resonance calculated, and a negative one means that the step gives out energy. Single points in PySCF, in a triple-zeta basis with diffuse functions (quadruple zeta for CCSD(T)), on ωB97X-D3(BJ) structures, with a shared spin–orbit shift and, unless the value is vertical, zero-point energy. A member may never have been made. Each ion has the lowest form that any start reached. Other isomers weren't searched for, and may lie lower. The check that follows covers only the members that are marked as within it. On 16 measured thresholds of dissociative ionisation (of halomethanes, three hydrides and three carbonyls), ωB97M-V is off by a mean of 0.25 eV (2.1%), which passes the limit of 3% that was set beforehand, as do its trends."], "members": [{"member": "e⁻ + InCp → In⁺ + Cp + 2 e⁻", "ωB97M-V": 8.92, "PBE0-D3(BJ)": 8.95, "r²SCAN-D4": 9.03, "B2GP-PLYP-D3(BJ)": 9.07, "CCSD(T)": 8.99}, {"member": "e⁻ + InCpMe → InMe⁺ + Cp + 2 e⁻", "ωB97M-V": 8.56, "PBE0-D3(BJ)": 8.5, "r²SCAN-D4": 8.54, "B2GP-PLYP-D3(BJ)": 8.57, "CCSD(T)": 8.61}, {"member": "e⁻ + InCpMe2 → InMe2⁺ + Cp + 2 e⁻", "ωB97M-V": 8.4, "PBE0-D3(BJ)": 8.33, "r²SCAN-D4": 8.33, "B2GP-PLYP-D3(BJ)": 8.48, "CCSD(T)": 8.51}], "agreement": {"margin": 0.05, "all methods": {"on_each_member's_sign": {"agree": 3, "disagree": 0}, "on_each_pair's_order": {"agree": 3, "disagree": 0}}, "PBE0-D3(BJ) against ωB97M-V": {"on_each_member's_sign": {"agree": 3, "disagree": 0}, "on_each_pair's_order": {"agree": 3, "disagree": 0}, "mean_difference": -0.0333, "mean_absolute_difference_as_percent_of_the_mean_size": 0.6, "mean_absolute_difference_in_changes_between_members_as_percent_of_their_mean_size": 19.2}, "r²SCAN-D4 against ωB97M-V": {"on_each_member's_sign": {"agree": 3, "disagree": 0}, "on_each_pair's_order": {"agree": 3, "disagree": 0}, "mean_difference": 0.00667, "mean_absolute_difference_as_percent_of_the_mean_size": 0.8, "mean_absolute_difference_in_changes_between_members_as_percent_of_their_mean_size": 34.6}, "B2GP-PLYP-D3(BJ) against ωB97M-V": {"on_each_member's_sign": {"agree": 3, "disagree": 0}, "on_each_pair's_order": {"agree": 3, "disagree": 0}, "mean_difference": 0.08, "mean_absolute_difference_as_percent_of_the_mean_size": 0.9, "mean_absolute_difference_in_changes_between_members_as_percent_of_their_mean_size": 26.9}, "CCSD(T) against ωB97M-V": {"on_each_member's_sign": {"agree": 3, "disagree": 0}, "on_each_pair's_order": {"agree": 3, "disagree": 0}, "mean_difference": 0.0767, "mean_absolute_difference_as_percent_of_the_mean_size": 0.9, "mean_absolute_difference_in_changes_between_members_as_percent_of_their_mean_size": 11.5}}}, {"quantity": "the threshold at 0 K of dissociative attachment, with the electron on what remains, in eV", "methods_and_checks": ["A threshold is the least energy that an electron has to bring for the parts at rest, with no barrier or resonance calculated, and a negative one means that the step gives out energy. Single points in PySCF, in a triple-zeta basis with diffuse functions (quadruple zeta for CCSD(T)), on ωB97X-D3(BJ) structures, with a shared spin–orbit shift and, unless the value is vertical, zero-point energy. A member may never have been made. Each ion has the lowest form that any start reached. Other isomers weren't searched for, and may lie lower. Thresholds of attachment aren't checked against measurements."], "members": [{"member": "e⁻ + InCp → In⁻ + Cp", "note": "One determinant may give only part of the spin–orbit lowering of the free In⁻, so thresholds that produce it may be too high.", "ωB97M-V": 2.92, "PBE0-D3(BJ)": 2.75, "r²SCAN-D4": 2.66, "B2GP-PLYP-D3(BJ)": 3.11, "CCSD(T)": 2.94}, {"member": "e⁻ + InCpMe → InMe⁻ + Cp", "ωB97M-V": 1.05, "PBE0-D3(BJ)": 0.99, "r²SCAN-D4": 0.98, "B2GP-PLYP-D3(BJ)": 1.14, "CCSD(T)": 1.04}, {"member": "e⁻ + InCpMe2 → InMe2⁻ + Cp", "ωB97M-V": 1.35, "PBE0-D3(BJ)": 1.36, "r²SCAN-D4": 1.27, "B2GP-PLYP-D3(BJ)": 1.46, "CCSD(T)": 1.34}], "agreement": {"margin": 0.05, "all methods": {"on_each_member's_sign": {"agree": 3, "disagree": 0}, "on_each_pair's_order": {"agree": 3, "disagree": 0}}, "PBE0-D3(BJ) against ωB97M-V": {"on_each_member's_sign": {"agree": 3, "disagree": 0}, "on_each_pair's_order": {"agree": 3, "disagree": 0}, "mean_difference": -0.0733, "mean_absolute_difference_as_percent_of_the_mean_size": 4.5, "mean_absolute_difference_in_changes_between_members_as_percent_of_their_mean_size": 9.6}, "r²SCAN-D4 against ωB97M-V": {"on_each_member's_sign": {"agree": 3, "disagree": 0}, "on_each_pair's_order": {"agree": 3, "disagree": 0}, "mean_difference": -0.137, "mean_absolute_difference_as_percent_of_the_mean_size": 7.7, "mean_absolute_difference_in_changes_between_members_as_percent_of_their_mean_size": 10.2}, "B2GP-PLYP-D3(BJ) against ωB97M-V": {"on_each_member's_sign": {"agree": 3, "disagree": 0}, "on_each_pair's_order": {"agree": 3, "disagree": 0}, "mean_difference": 0.13, "mean_absolute_difference_as_percent_of_the_mean_size": 7.3, "mean_absolute_difference_in_changes_between_members_as_percent_of_their_mean_size": 5.3}, "CCSD(T) against ωB97M-V": {"on_each_member's_sign": {"agree": 3, "disagree": 0}, "on_each_pair's_order": {"agree": 3, "disagree": 0}, "mean_difference": 0.0, "mean_absolute_difference_as_percent_of_the_mean_size": 0.8, "mean_absolute_difference_in_changes_between_members_as_percent_of_their_mean_size": 1.6}}}]}